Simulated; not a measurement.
{"formula": "Y4AuAl12", "space_group": "Im-3m", "property": "electric field gradients and quadrupole couplings", "method": {"name": "r²SCAN", "program": "dft", "known_error": "In our tests on 74 crystals, 83 quadrupole couplings of various elements lay typically 10% from the measured ones, and within 25% four times in five, though small ones can be far off."}, "notes": ["The gradients are for atoms at rest. Vzz is the tensor's principal value of largest size. A coupling is the size of eQVzz/h, for the isotope's tabulated quadrupole moment Q (Stone, IAEA, INDC(NDS)-0833, 2021). A site's number counts its element's sites in the structure's order.", "Spin–orbit coupling is left out, which can move the gradients at and beside Au. In our tests it moved some heavy elements' by next to nothing, and Bi's in Bi₂Se₃ by over half."], "caution": "Some of these results are doubtful; see the notes after them.", "structure": {"cell": {"a": 8.661}, "sites": [["Y", "8c", 0.25, 0.25, 0.25], ["Au", "2a", 0, 0, 0], ["Al", "12d", 0.25, 0, 0.5], ["Al", "12e", 0.301, 0, 0]], "relaxed_in": "r²SCAN", "starting_structure": "a calculated one from the Alexandria database"}, "values": {"sites": {"Y": {"Vzz_1e21_V_per_m2": 5.79, "asymmetry": 0.0}, "Au": {"Vzz_1e21_V_per_m2": 0.0}, "Al1": {"Vzz_1e21_V_per_m2": 1.68, "asymmetry": 0.0, "Vzz_axis": "along ⟨100⟩", "isotope": "27Al", "quadrupole_coupling_size_MHz": 5.96, "highest_NQR_line_MHz": 1.79}, "Al2": {"Vzz_1e21_V_per_m2": 0.8, "asymmetry": 0.0, "Vzz_axis": "along ⟨100⟩ (towards a neighbouring Au)", "isotope": "27Al", "quadrupole_coupling_size_MHz": 2.84, "highest_NQR_line_MHz": 0.851}}}, "ground_state": {"method": "r²SCAN", "program": "dft", "energy_above_hull_meV_per_atom": 19, "magnetic_order": "none"}, "notes_on_the_results": {"notes": ["By Löwdin's projections, Al1's p orbital along the axis of Vzz holds 0.64 electrons, and the two across it 0.77 each on average; Al2's p orbital along the axis of Vzz holds 0.75 electrons, and the two across it 0.75 each on average. These counts move charge from anions to cations, so they compare only between sites with like neighbours, and to about 0.03 electron. In our tests an imbalance of under 0.2 electron followed the gradient poorly.", "At Y, a coarser mesh of k-points may change the gradient by up to a quarter, or by 0.04 × 10²¹ V/m² where it is small."]}, "run_times": {"this_property": ["r²SCAN single point with electric field gradients (17 atoms, 9×9×9 k-mesh): 7 s on 16 vCPUs (AMD EPYC).", "r²SCAN single point with electric field gradients (17 atoms, 7×7×7 k-mesh): 10 s on 4 vCPUs (AMD EPYC).", "r²SCAN single point (17 atoms, 7×7×7 k-mesh): 14 s on 4 vCPUs (AMD EPYC).", "Together these used 3.5 vCPU-minutes."]}}